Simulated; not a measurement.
{"formula": "K3Ce2VSe6", "space_group": "C2/m", "property": "altermagnetism and spin splitting", "method": {"name": "r²SCAN+rVV10", "program": "dft", "known_error": "Its classing of a given order agreed with a second analysis for all 137 antiferromagnets in our tests, so it is as sure as the calculated order and structure."}, "notes": ["The remaining notes are on the crystal's structure and ground state.", "r²SCAN leaves the 4f electron of trivalent Ce at the Fermi level, which can make an insulator a metal. A partly filled 4f shell has several states in r²SCAN, and a calculation can end in one that is up to 0.1 eV per atom above the lowest.", "Without a U, r²SCAN+rVV10 can turn an insulating sulfide or selenide with moments into a metal, as r²SCAN did GaV₄S₈ in our tests, though most such metals had no gap in HSE06 either.", "r²SCAN+rVV10 can give a metal moments that are too large, or that the real one lacks, and can choose the wrong order."], "values": {"is_altermagnet": false, "largest_spin_moment_within_a_sphere_μB": 2.42}, "structure": {"cell": {"a": 7.184, "b": 12.467, "c": 7.95, "beta": 107.71}, "sites": [["K", "2a", 0, 0, 0], ["K", "4g", 0, 0.3298, 0], ["Ce", "4h", 0, 0.1666, 0.5], ["V", "2d", 0, 0.5, 0.5], ["Se", "4i", 0.2542, 0, 0.7051], ["Se", "8j", 0.2252, 0.3433, 0.7048]], "relaxed_in": "r²SCAN+rVV10", "starting_structure": "a calculated one from the Alexandria database"}, "ground_state": {"method": "r²SCAN+rVV10", "program": "dft", "energy_above_hull_meV_per_atom": 47, "magnetic_order": "antiferromagnetic"}, "notes_on_the_results": {"notes": ["In the calculated order, V spins are parallel out to 7.19 Å, and opposed in all of the V–V pairs at 7.95 Å and in all at 8.95 Å. In the calculated order, Ce spins are parallel out to 7.19 Å, and opposed in all of the Ce–Ce pairs at 7.95 Å and in none at 8.30 Å. The real crystal's pattern can be another.", "It isn't an altermagnet, since a translation takes one spin's atoms to the other's, which makes the two spins' bands the same at every k-point. None of the orders that were searched is one."]}}